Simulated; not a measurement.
{"formula": "Mg2Pt9Sn", "space_group": "P4/mmm", "property": "optical response and colour of a metal", "method": {"name": "r²SCAN", "program": "dft", "known_error": "In our tests on 21 metals, its reflectance near 633 nm missed the measured one by 4 percentage points in the median, but by 19 to 28 in copper, TiN and AuAl₂, and in an earlier test by 38 in VN."}, "notes": ["The spectrum is that of independent particles, without local fields or spin–orbit coupling. The free electrons' damping isn't calculated, but taken as 0.1 eV. The transitions between bands are smeared by 0.1 eV, and their lifetimes, which would smooth peaks and dips, are left out.", "A reflectance is a flat surface's at normal incidence, and the colour is that of its mirror reflection in daylight. They and ε are means over polarisations. The film is free-standing and has that mean ε, and the sunlight is AM1.5G. The sphere is far smaller than the wavelength, and a value for a range is a mean over photon energy.", "The lowest plasmon is taken as the first energy at which ε₁ rises through zero with an ε₂ under 2, or under 5 if that zero is sharp. The strongest peak of energy loss can lie far higher. Over 8 eV ε₁ often grazes zero, so the plasmon can be many eV wide, and another zero could have counted. Its energy hasn't been tested against measurement."], "values": {"unscreened_plasma_energy_of_free_electrons_eV": 4.33, "least_unscreened_plasma_energy_over_polarisations_eV": 3.42, "polarisation_of_plasmon_and_onset": "across c", "lowest_plasmon_eV": 19.39, "interband_onset_eV": null, "reflectance_percent": {"450 nm": 63, "550 nm": 66, "633 nm": 61, "650 nm": 61}, "permittivity_at_633_nm": {"ε1": 2.0, "ε2": 35}, "interband_ε2": {"0.5 eV": 63, "0.75 eV": 45, "1 eV": 30, "1.25 eV": 26, "1.5 eV": 31, "2 eV": 35, "3 eV": 14, "5 eV": 6.7}, "colour_CIELAB": {"L*": 85, "a*": -4, "b*": 2, "C*": 4}, "sunlight_absorbed_by_an_opaque_piece_percent": 37, "daylight_through_a_10_nm_film_percent": 12, "width_of_hyperbolic_range_eV": 0.0, "absorption_of_a_small_sphere_in_water_um2_per_um3": {"400 to 700 nm": 12, "700 to 1350 nm": 4.4}, "mean_interband_ε2_from_800_to_2500_nm": 37}, "structure": {"cell": {"a": 3.954, "c": 11.921}, "sites": [["Mg", "2g", 0, 0, 0.3372], ["Pt", "1c", 0.5, 0.5, 0], ["Pt", "2e", 0, 0.5, 0.5], ["Pt", "2h", 0.5, 0.5, 0.3366], ["Pt", "4i", 0, 0.5, 0.1732], ["Sn", "1a", 0, 0, 0]], "relaxed_in": "r²SCAN", "starting_structure": "a calculated one from the Alexandria database"}, "ground_state": {"method": "r²SCAN", "program": "dft", "energy_above_hull_meV_per_atom": 3, "magnetic_order": "none"}, "notes_on_the_results": {"notes": ["The free electrons' plasma energy is 4.33 eV (4.7 across c and 3.4 along c). The plasmon is given for light polarised across c, where the crystal conducts best. That polarisation's ε₁ first rises through zero at 1.21 eV, but with an ε₂ of 26 that is too damped to count as a plasmon. The lowest zero that is sharp, or has little loss, is the plasmon at 19.39 eV.", "Up to 8 eV, the mean ε₂ of the transitions between bands has a local peak of 35 at 2.0 eV. For light polarised across c, the ε₂ of the transitions between bands is already over 1 at 0.3 eV, the lowest energy that is looked at, so no onset is given. A clear window, in which it stays under 1 just above the plasmon, is looked for only where the plasmon lies under 5 eV.", "The absorption of a small sphere of it in water has no strong, clear peak between 0.5 and 5 eV, but rises to 78 μm² per μm³ by 5 eV. The sphere's plasmon needs ε₁ near −3.5 and a small ε₂.", "From 6.93 eV to 7.04 eV, ε₁ is negative for one polarisation and positive for another, and that is the widest of several such stretches. But to count as hyperbolic it has to be larger in size than ε₂ in both, and no such range is 0.05 eV wide. Within that stretch it comes nearest at 6.97 eV, where ε is 0.07 + 5.3i across c and −0.07 + 5.3i along c."]}, "run_times": {"this_property": ["r²SCAN single point with independent-particle optics (12 atoms, 324 k-points, 162-point k-mesh for the optics, 202 bands, k·p interpolation between the k-points): 2.5 min on 4 vCPUs (AMD EPYC)."]}}